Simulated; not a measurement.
{"formula": "CsPbBrF2", "space_group": "Cmcm", "property": "Bader charges", "method": {"name": "r²SCAN, with Bader's analysis of the density", "program": "our DFT code", "known_error": "In our tests on over 100 crystals, our DFT code's and VASP's mean charges of an element differed by 0.01 e in the median, and by about 0.3 e at most, in perchlorates, where our DFT code's match a calculation with all the electrons."}, "notes": ["A Bader charge is not an oxidation state: in a salt it's usually smaller, and in an alloy it also counts how the atoms share the space.", "Our own script averages the atoms' charges, and gives any maximum of the density on a bond between two like atoms of a non-metal or metalloid to those atoms.", "The values leave out spin–orbit coupling.", "The remaining notes are on the crystal's structure and ground state.", "Without spin–orbit coupling, the gap in r²SCAN of a halide of Tl or Pb is typically about 10% too narrow.", "With spin–orbit coupling a gap in r²SCAN is usually too narrow, so it needn't be nearer the real one than the gap without."], "values": {"mean_charges_e": {"Cs": 0.87, "Pb": 1.5, "Br": -0.79, "F": -0.79}, "mean_basin_volumes_Å3": {"Cs": 35.6, "Pb": 26.1, "Br": 43.5, "F": 15.7}}, "structure": {"cell": {"a": 6.722, "b": 14.092, "c": 5.816}, "sites": [["Cs", "4c", 0, 0.1195, 0.25], ["Pb", "4c", 0, 0.411, 0.25], ["Br", "4c", 0, 0.7327, 0.25], ["F", "8e", 0.3005, 0, 0]], "relaxed_in": "r²SCAN", "starting_structure": "a calculated one from the Open Quantum Materials Database"}, "ground_state": {"method": "r²SCAN", "program": "our DFT code", "energy_above_hull_meV_per_atom": 25, "magnetic_order": "none"}, "run_times": {"this_property": ["Our DFT code, r²SCAN single point with Bader charges (10 atoms, 160 k-points): 28 s on 4 vCPUs (Intel Xeon)."]}}